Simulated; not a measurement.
{"formula": "EuV2O2F8", "space_group": "P-1", "property": "one free layer's structure and bands, and the energy to peel it off the crystal", "method": {"name": "r²SCAN+rVV10", "program": "dft", "known_error": "Layers with moments or a Hubbard U are all but untested against measurement, and in our tests of r²SCAN+rVV10 on others its exfoliation energies lay within the wide scatter of measurements for three crystals and 35% under the one measurement for a fourth, and of gapless layers only graphene has been compared, whose work function it put 0.3 eV too low."}, "notes": ["The layer's values leave out spin–orbit coupling.", "The free layer keeps the order of spins that it has within the crystal, and no other was tried.", "Without a Hubbard U, r²SCAN can turn an insulating oxide or halide with moments into a metal, so the real layer may have a gap.", "With f moments and little or no gap, the free layer can settle with other f orbitals filled than the crystal has, which isn't checked directly, and which probably made an exfoliation energy about 75% too large in one test.", "The shortest contact between the crystal's layers is O–O.", "The layer was relaxed with about 14 Å of vacuum between its images, keeping its symmetry, and wasn't tested for distortions or unstable vibrations. Its cell is converged to about 0.3% by its stress, with any steps made between relaxations in fixed cells.", "The space group and the ground state are the bulk crystal's, as are the sizes of the errors in the later notes, though their warnings about the method hold for the layer too.", "The remaining notes are on the crystal's structure and ground state.", "r²SCAN can make the volume of a compound of divalent Eu 5% too small. It also binds trivalent Eu too weakly, by about 0.6 eV for each Eu atom beyond its usual error, in our test against measurement."], "caution": "The crystal's structure or ground state is in some doubt; see the notes after the results.", "structure": {"free_layer": {"layer_group_in_its_standard_setting": "p-1", "cell": {"a": 4.889, "b": 5.203, "gamma": 91.21}, "columns": ["element", "x", "y", "height_Å", "moment_within_its_sphere_μB"], "atoms": [["Eu", 0.0, 0.0, 0.0, 6.29], ["V", 0.4572, 0.4522, -1.728, 0.22], ["V", 0.5428, 0.5478, 1.728, 0.22], ["O", 0.5728, 0.4903, -3.157, -0.04], ["O", 0.4271, 0.5097, 3.157, -0.04], ["F", 0.1422, 0.2582, -1.887, -0.01], ["F", 0.2402, 0.7326, -1.491, -0.01], ["F", 0.6153, 0.1484, -1.167, -0.01], ["F", 0.7135, 0.6182, -0.587, 0.0], ["F", 0.2865, 0.3818, 0.587, 0.0], ["F", 0.3847, 0.8516, 1.167, -0.01], ["F", 0.7598, 0.2674, 1.491, -0.01], ["F", 0.8578, 0.7418, 1.887, -0.01]], "relaxed_in": "r²SCAN+rVV10"}, "bulk_crystal": {"cell": {"a": 4.873, "b": 5.303, "c": 6.925, "alpha": 106.29, "beta": 106.17, "gamma": 90.6}, "sites": [["Eu", "1a", 0, 0, 0], ["V", "2i", 0.3472, 0.3504, 0.7339], ["O", "2i", 0.3688, 0.2787, 0.5055], ["F", "2i", 0.0157, 0.166, 0.7133], ["F", "2i", 0.1551, 0.6474, 0.7615], ["F", "2i", 0.3188, 0.4263, 0.0962], ["F", "2i", 0.4675, 0.9111, 0.1661]], "relaxed_in": "r²SCAN+rVV10", "starting_structure": "a guess, made by putting other elements into another crystal's structure, and relaxing or resizing it with learned potentials"}}, "values": {"exfoliation_energy_meV_per_Å2": 17.3, "exfoliation_energy_meV_per_atom": 34, "layer_band_gap_eV": 0.0, "layer_states_at_fermi_level_per_eV_per_atom": 0.71, "layer_gap_of_one_spin_eV": 4.63, "layer_work_function_eV": 6.67, "layer_magnetic_order": "ferromagnetic", "layer_net_moment_μB_per_formula_unit": 7.0, "layer_thickness_between_outermost_nuclei_Å": 6.31, "layer_strain_when_freed_percent": {"least": -2.0, "greatest": 0.4}, "layer_spacing_in_the_crystal_Å": 6.36, "shortest_contact_between_layers_Å": 2.69}, "ground_state": {"method": "r²SCAN+rVV10", "program": "dft", "energy_above_hull_meV_per_atom": 0, "magnetic_order": "ferromagnetic", "kind_of_order_is_decided_in_this_method": false}, "notes_on_the_results": {"notes": ["The layer is a half-metal, whose Fermi level lies in the gap of one spin.", "The remaining notes are on the crystal's structure and ground state.", "The crystal's relaxation moved far from the starting structure.", "Its Eu has a moment of about 6 μB, which marks it as trivalent, or nearly so. The real trivalent ion has no moment in its ground state, since its orbital moment, which is left out here, cancels its spin. r²SCAN+rVV10 also puts its one empty majority-spin 4f level at or just above the Fermi level, which closes any real gap or makes it far too narrow.", "The magnetic order is undecided, since the lowest states are too close to rank with confidence.", "The ground state's Fermi level lies about 0.1 eV above a gap of about 0.4 eV, with 1 electron between them for every 13 atoms. r²SCAN puts europium's filled 4f states too high, which often closes a gap, and then makes its magnetic order unreliable. In that functional the crystal's electrons nearly fill whole bands, so the real one may well be a semiconductor.", "r²SCAN+rVV10 can choose the wrong magnetic order in a metal."]}, "run_times": {"this_property": ["r²SCAN+rVV10 single point, 9 runs (13 atoms, spin-polarised): from 25 s (132 k-points, cell with vacuum) to 4.1 min (1,452 k-points) on 16 vCPUs, summing to 17 min.", "r²SCAN+rVV10 relaxation in a fixed cell, 5 runs (13 atoms, 132 k-points, spin-polarised, cell with vacuum): from 37 s to 1.9 min (both of those: 6 steps) on 16 vCPUs, summing to 6.6 min.", "r²SCAN+rVV10 single point with band energies, 2 runs (13 atoms, 132 k-points, spin-polarised, cell with vacuum): 67 s (bands at 242 k-points) and 2.2 min (bands at 89 k-points) on 16 vCPUs (Intel Xeon).", "Together these used 7.3 vCPU-hours."]}}